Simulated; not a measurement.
{"formula": "BaPtIrO6", "space_group": "P312", "property": "magnetic ground state among collinear orders", "method": {"name": "r²SCAN", "program": "dft", "known_error": "On insulators without a U in our tests, it told rightly whether a magnet has a net moment or is an antiferromagnet in 124 of 135, missed measured ordered moments by 0.4 μB on average, and gave an order to 9 of 22 that really have none. Its competing phases and elements may have used one too. Put on one zero, their energies agreed within 0.13 meV per atom in nine of ten, but about one magnetic run in fifty ended in another state."}, "notes": ["The moments are spins alone, and a site's is that within a sphere whose radius is about 0.4 of its atom's shortest bond. That holds only a third to three quarters of a 4d or 5d ion's spin.", "The values with spin–orbit coupling rest on a further run, with no atom moved and the spins started along c. All the others leave it out.", "The magnetic orders were compared without spin–orbit coupling, which is strong on Ir, and can change which is lowest."], "caution": "Some of these results are doubtful; see the notes after them.", "values": {"magnetic_order": "antiferromagnetic", "kind_of_order_is_decided_in_this_method": true, "net_moment_μB_per_formula_unit": 0.0, "site_moments_μB": {"Pt": [0.14, -0.14], "Ir": [1.0, -1.0], "O": [0.2, -0.2]}, "with_spin_orbit": {"sizes_of_spin_moments_μB": {"Ir": 0.88, "O": 0.18}}, "without_it_on_the_same_k_points": {"sizes_of_spin_moments_μB": {"Ir": 1.0, "O": 0.2}}, "list_of_orders": [{"order": "the ground state's order (spins opposed in none of the Ir–Ir pairs at 5.27 Å and all at 5.74 Å)", "energy_meV_per_magnetic_atom": -7.6}, {"order": "parallel spins", "energy_meV_per_magnetic_atom": 0}, {"order": "spins opposed in 2/3 of the Ir–Ir pairs at 5.27 Å and none at 5.74 Å", "energy_meV_per_magnetic_atom": 15.0}, {"order": "spins opposed in 2/3 of the Ir–Ir pairs at 5.27 Å and all at 5.74 Å", "energy_meV_per_magnetic_atom": 16.5}]}, "structure": {"cell": {"a": 5.268, "c": 5.739}, "sites": [["Ba", "1a", 0, 0, 0], ["Pt", "1d", "1/3", "2/3", 0.5], ["Ir", "1f", "2/3", "1/3", 0.5], ["O", "6l", 0.377, 0.0083, 0.6852]], "relaxed_in": "r²SCAN", "starting_structure": "a calculated one from the Alexandria database"}, "ground_state": {"method": "r²SCAN", "program": "dft", "energy_above_hull_meV_per_atom": 17}, "notes_on_the_results": {"notes": ["By their coarse meshes of k-points, the list's energies can be several meV off.", "Spins are parallel out to 5.27 Å, and opposed in all of the Ir–Ir pairs at 5.74 Å and in all at 7.79 Å. The spins form alternating (001) layers, 5.7 Å apart.", "This is the lowest state found from five collinear starts. The list's distances and energies, per Ir, are from rougher runs with fewer k-points, on the structure relaxed from parallel spins. With the full k-points, and relaxed only where that promised a gain, this state lies 7.5 meV per Ir below parallel spins. Relaxing this order promised next to no gain, so its structure is the one to which the parallel start relaxed. The list leaves out the state without moments, which lies at +431.", "Without a U, the gap in r²SCAN of a compound with moments on an open d shell can be several times too narrow."]}}